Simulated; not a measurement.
{"formula": "Y3AgGa2", "space_group": "P4/mmm", "property": "electric field gradients and quadrupole couplings", "method": {"name": "r²SCAN", "program": "dft", "known_error": "In our tests on 74 crystals, 83 quadrupole couplings of various elements lay typically 10% from the measured ones, and within 25% four times in five, though small ones can be far off."}, "notes": ["The gradients are for atoms at rest. Vzz is the tensor's principal value of largest size. A coupling is the size of eQVzz/h, for the isotope's tabulated quadrupole moment Q (Stone, IAEA, INDC(NDS)-0833, 2021). A site's number counts its element's sites in the structure's order."], "caution": "Some of these results are doubtful; see the notes after them.", "structure": {"cell": {"a": 3.543, "c": 11.057}, "sites": [["Y", "1a", 0, 0, 0], ["Y", "2g", 0, 0, 0.33], ["Ag", "1d", 0.5, 0.5, 0.5], ["Ga", "2h", 0.5, 0.5, 0.169]], "relaxed_in": "r²SCAN", "starting_structure": "a calculated one from the Alexandria database"}, "values": {"sites": {"Y1": {"Vzz_1e21_V_per_m2": -1.53, "asymmetry": 0.0}, "Y2": {"Vzz_1e21_V_per_m2": -1.09, "asymmetry": 0.0}, "Ag": {"Vzz_1e21_V_per_m2": 1.11, "asymmetry": 0.0}, "Ga": {"Vzz_1e21_V_per_m2": -3.53, "asymmetry": 0.0, "Vzz_axis": "along c", "isotope": "69Ga", "quadrupole_coupling_size_MHz": 14.6, "highest_NQR_line_MHz": 7.31}}}, "ground_state": {"method": "r²SCAN", "program": "dft", "energy_above_hull_meV_per_atom": 75, "magnetic_order": "none"}, "notes_on_the_results": {"notes": ["By Löwdin's projections, Ga's p orbital along the axis of Vzz holds 0.90 electrons, and the two across it 0.77 each on average. These counts move charge from anions to cations, so they compare only between sites with like neighbours, and to about 0.03 electron. In our tests an imbalance of under 0.2 electron followed the gradient poorly.", "At Y1, Y2 and Ag, a coarser mesh of k-points may change the gradient by up to a quarter, or by 0.04 × 10²¹ V/m² where it is small."]}, "run_times": {"this_property": ["r²SCAN single point with electric field gradients (6 atoms, 2,890 k-points): 11 s on 16 vCPUs (AMD EPYC).", "r²SCAN single point with electric field gradients (6 atoms, 1,296 k-points): 19 s on 4 vCPUs (Intel Xeon).", "r²SCAN single point (6 atoms, 588 k-points): 14 s on 4 vCPUs (Intel Xeon).", "Together these used 5.1 vCPU-minutes."]}}